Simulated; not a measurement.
{"series": "The A step (close-packed, with a square microfacet) on CoSi₂(111)", "what_changes": "the terraces' width", "about": "These values are gathered from the members' own records, and the series may have further members that aren't given here. A pair of members is compared in the methods that have both. The methods disagree on it if two put it in opposite orders, each by more than any stated margin, and it's otherwise too close to tell if one is within that margin. Signs are counted likewise. A percentage is null where the mean size is within the margin. Agreement between methods doesn't show that they're right.", "quantities": [{"quantity": "the step's energy, in meV/Å, with its lowest ending and the chemical potentials midway", "methods_and_checks": ["Single points in VASP on PBEsol's structures, each stretched to the method's own bulk lattice, at 0 K and with no reconstruction. The slabs are about 18 Å thick, with 0.3 eV of smearing. The method missed our check against 13 measured step energies: r²SCAN+rVV10 was within 20% on Cu, Ag, Pt and Pb, but far off on TiN(111) and Nb(110). Its dipoles were 28% and 76% under two measured ones."], "members": [{"member": "5.4 Å, on (113)", "r²SCAN+rVV10": 245.9, "PBEsol": 236.5, "RPBE": 226.7, "LDA": 248.7}, {"member": "8.7 Å, on (112)", "r²SCAN+rVV10": 227.2, "PBEsol": 221.5, "RPBE": 213.9, "LDA": 233.0}, {"member": "11.9 Å, on (335)", "r²SCAN+rVV10": 224.3, "PBEsol": 218.7, "RPBE": 212.0, "LDA": 230.0}, {"member": "15.2 Å, on (223)", "r²SCAN+rVV10": 228.9, "PBEsol": 222.7, "RPBE": 215.4, "LDA": 234.0}], "agreement": {"margin": 3.0, "all methods": {"on_each_member's_sign": {"agree": 4, "disagree": 0}, "on_each_pair's_order": {"agree": 4, "disagree": 0, "too_close_to_tell": 2}}, "PBEsol against r²SCAN+rVV10": {"on_each_member's_sign": {"agree": 4, "disagree": 0}, "on_each_pair's_order": {"agree": 4, "disagree": 0, "too_close_to_tell": 2}, "mean_difference": -6.73, "mean_absolute_difference_as_percent_of_the_mean_size": 2.9, "mean_absolute_difference_in_changes_between_members_as_percent_of_their_mean_size": 17.9}, "RPBE against r²SCAN+rVV10": {"on_each_member's_sign": {"agree": 4, "disagree": 0}, "on_each_pair's_order": {"agree": 4, "disagree": 0, "too_close_to_tell": 2}, "mean_difference": -14.6, "mean_absolute_difference_as_percent_of_the_mean_size": 6.3, "mean_absolute_difference_in_changes_between_members_as_percent_of_their_mean_size": 31.4}, "LDA against r²SCAN+rVV10": {"on_each_member's_sign": {"agree": 4, "disagree": 0}, "on_each_pair's_order": {"agree": 4, "disagree": 0, "too_close_to_tell": 2}, "mean_difference": 4.85, "mean_absolute_difference_as_percent_of_the_mean_size": 2.1, "mean_absolute_difference_in_changes_between_members_as_percent_of_their_mean_size": 14.4}}}, {"quantity": "the step's dipole, in debye for each period, with its lowest ending and the chemical potentials midway", "methods_and_checks": ["Single points in VASP on PBEsol's structures, each stretched to the method's own bulk lattice, at 0 K and with no reconstruction. The slabs are about 18 Å thick, with 0.3 eV of smearing. The method missed our check against 13 measured step energies: r²SCAN+rVV10 was within 20% on Cu, Ag, Pt and Pb, but far off on TiN(111) and Nb(110). Its dipoles were 28% and 76% under two measured ones."], "members": [{"member": "5.4 Å, on (113)", "r²SCAN+rVV10": 0.294, "PBEsol": 0.252, "RPBE": 0.227, "LDA": 0.256}, {"member": "8.7 Å, on (112)", "r²SCAN+rVV10": 0.335, "PBEsol": 0.287, "RPBE": 0.252, "LDA": 0.294}, {"member": "11.9 Å, on (335)", "r²SCAN+rVV10": 0.31, "PBEsol": 0.264, "RPBE": 0.228, "LDA": 0.271}, {"member": "15.2 Å, on (223)", "r²SCAN+rVV10": 0.298, "PBEsol": 0.252, "RPBE": 0.216, "LDA": 0.26}], "agreement": {"margin": 0.02, "all methods": {"on_each_member's_sign": {"agree": 4, "disagree": 0}, "on_each_pair's_order": {"agree": 3, "disagree": 0, "too_close_to_tell": 3}}, "PBEsol against r²SCAN+rVV10": {"on_each_member's_sign": {"agree": 4, "disagree": 0}, "on_each_pair's_order": {"agree": 3, "disagree": 0, "too_close_to_tell": 3}, "mean_difference": -0.0455, "mean_absolute_difference_as_percent_of_the_mean_size": 14.7, "mean_absolute_difference_in_changes_between_members_as_percent_of_their_mean_size": 13.3}, "RPBE against r²SCAN+rVV10": {"on_each_member's_sign": {"agree": 4, "disagree": 0}, "on_each_pair's_order": {"agree": 3, "disagree": 0, "too_close_to_tell": 3}, "mean_difference": -0.0785, "mean_absolute_difference_as_percent_of_the_mean_size": 25.4, "mean_absolute_difference_in_changes_between_members_as_percent_of_their_mean_size": 35.6}, "LDA against r²SCAN+rVV10": {"on_each_member's_sign": {"agree": 4, "disagree": 0}, "on_each_pair's_order": {"agree": 3, "disagree": 0, "too_close_to_tell": 3}, "mean_difference": -0.039, "mean_absolute_difference_as_percent_of_the_mean_size": 12.6, "mean_absolute_difference_in_changes_between_members_as_percent_of_their_mean_size": 7.4}}}]}